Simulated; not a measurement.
{"step": "Ni(iPr-dad)* → Ni* + iPr-dad*", "abbreviations": {"iPr-dad": "1,4-diisopropyl-1,4-diazabutadiene, C8H16N2"}, "face": "Ni₂Al₃(10-11)", "about": "Part of a network of reactions for the thermal atomic layer deposition of Ni2Al3 on itself. The slab was cut from the crystal at rev-vdW-DF2's lattice (a = 4.023, c = 4.895 Å), and is 8.5 Å thick, with its lowest 56% of atoms held and Al outermost. In rev-vdW-DF2 it had the lowest surface energy of 27 endings of 9 low-index faces that aren't polar, each in its smallest cell, at chemical potentials midway between those of the film's equilibria with its two neighbouring solids. In rev-vdW-DF2's tests of this slab with Cl, CO and an adatom, a finer k-mesh than the energies' moved an energy of adsorption by up to 0.01 eV (0.9%), a wider cell (where the site was the same) by 0.01 eV (0.9%), and more held layers by 0.04 eV (2.9%), where the percentages are of those energies' mean size.", "method": "Plane-wave PAW DFT in our DFT code. rev-vdW-DF2 made the structures and vibrations, from starts that learned potentials proposed, and r²SCAN+rVV10, optB88-vdW and RPBE are single points on those structures. optB88-vdW is close kin to rev-vdW-DF2, so their agreement shows little, and RPBE has no dispersion, so it binds large fragments too weakly. A star marks what is adsorbed. Each fragment is alone in its cell on a clean face, where a film that grows is crowded and rough. Energies are electronic, with no zero-point energy unless they say so. The slab is Al96Ni48, with its lowest 80 atoms held, in a cell of 1.93 nm² by 27.5 Å, with a dipole correction. Its k-mesh is 2×2 shifted for structures and 3×3 for energies, which are extrapolated from a Gaussian smearing of 0.2 eV. Each energy had a search for lower electronic states. rev-vdW-DF2's also tested for a magnet, and the other methods have spin only where it found one. Wavenumbers are with the slab held still, so by the reduced mass the stretch of a bond to one of its atoms is too low, by up to about half where that atom is much the lighter. Reactants and products are each at their lowest found, and apart, from runs that aren't among those timed here. Atoms count as bonded within 1.22 times the sum of their covalent radii plus 0.1 Å, and hollows of different stacking aren't told apart.", "search": "The learned potential PET-MAD began 32 scans, and refined the lowest, which it also tried at 24 other places. Another learned potential climbed from 32 copies of the lowest tops. A second search began from a low pose of Ni(iPr-dad)* that DFT had relaxed. DFT tried 3 of the lowest paths, and a lower one may exist. Moves between sites and conformers are taken to be faster than the step. One calculator jumped between all these structures, which is the likely cause of any warning on its trajectory's energy.", "known_errors": ["Against 15 barriers of small molecules on Ru, Rh, Ir and NiAl, derived from measurements (three are those of functionals that match molecular beams, one of them RPBE), the mean absolute error was 0.41 eV (46% of the mean size) in rev-vdW-DF2, 0.50 (55%) in r²SCAN+rVV10, 0.35 (39%) in optB88-vdW and 0.16 (18%) in RPBE. On average rev-vdW-DF2 put the 7 from the gas 0.56 eV (77%) too low, the 5 splittings on the surface 0.29 eV (31%) too low and the 3 recombinations 0.28 eV (22%) too high. In rev-vdW-DF2, 29 differences between them of over 0.2 eV (0.87 on average) were 58% off, and 86% had the right sign. So rev-vdW-DF2 missed our pass mark (0.2 eV and 25%, with differences under 50% off and 85% right in sign). RPBE met it. Trends between faces are barely tested. No measured case had a halogen, a precursor or a large ligand, or was on Mo or a silicide.", "In all 26 whole reactions that were checked against tabulated enthalpies (of metal halides, carbonyls and RuO₄), all four methods put the way from the gaseous precursor to the film too far uphill, by a mean 1.6 to 1.9 eV a molecule (47% to 57% of the mean size). Their spread doesn't show this error, and how it's shared among the steps is unknown.", "A random 162 steps were searched again on PET-MAD alone, about three times as hard and from another seed. In rev-vdW-DF2 its top was over 0.1 eV lower (about 14% of a typical barrier) in 24, and that much higher in 11. Only 10 of the lower ones were converged saddles that lead to the products, and those were at most 0.5 eV lower.", "As a test of the program alone, VASP made r²SCAN+rVV10 single points on the same structures for 1099 steps of smaller fragments without spin. Its barriers differed from our DFT code's by a mean 0.004 eV (0.6% of their mean size), and by at most 0.03."], "outcome": "On the lowest proposed path DFT found no saddle, and its start relaxed straight to the products. The top is no stationary point: DFT relaxed it with its reacting coordinates held where PET-MAD's path was highest, and with springs on any other bond within the adsorbate that was about to part.", "top_above_the_reactants_eV": {"r²SCAN+rVV10": 0.6, "optB88-vdW": 0.51}, "reaction_energy_eV": {"rev-vdW-DF2": -0.15, "r²SCAN+rVV10": 0.03, "optB88-vdW": -0.18, "RPBE": -0.13, "range": "0.21 eV, 171% of their mean size (0.21 eV without RPBE)", "signs": "too near zero to tell"}, "rates": {"about": "By transition-state theory, at kT/h over the highest in free energy of the top and the two sides, with no tunnelling, diffusion or count of equivalent paths. Where two fragments meet, a constant is per site, and is to be multiplied by both coverages. The adsorbate's atoms vibrate harmonically on a rigid slab, with imaginary modes and those under 50 cm⁻¹ raised to that, which understates the entropy of what is loosely bound.", "°C": [200, 300, 400], "forward": {"rev-vdW-DF2_zero_point_change_to_the_top_eV": -0.06, "rev-vdW-DF2_prefactor_over_the_top_at_300_°C_per_s": "7.6e+12", "log10_rate_constant_per_s": {"rev-vdW-DF2": [7.6, 8.6, 9.2], "r²SCAN+rVV10": [7.1, 8.1, 8.9], "optB88-vdW": [8.1, 8.9, 9.6], "RPBE": [7.6, 8.6, 9.3], "range": [1.0, 0.8, 0.7], "range_without_RPBE": [1.0, 0.8, 0.7]}}, "backward": {"rev-vdW-DF2_zero_point_change_to_the_top_eV": -0.05, "rev-vdW-DF2_prefactor_over_the_top_at_300_°C_per_s": "1.3e+13", "log10_rate_constant_per_s": {"rev-vdW-DF2": [6.2, 7.4, 8.3], "r²SCAN+rVV10": [7.6, 8.6, 9.3], "optB88-vdW": [6.3, 7.6, 8.4], "RPBE": [6.4, 7.6, 8.4], "range": [1.4, 1.2, 1.0], "range_without_RPBE": [1.4, 1.2, 1.0]}}}, "in_rev-vdW-DF2": {"apart": {"Ni(iPr-dad)*": "Ni to 4 Al; C to 1 Al; N to 2 Al", "Ni*": "Ni to 4 Al", "iPr-dad*": "N to 2 Al (×2)"}, "along_the_path": {"top": {"eV_against_the_top_on_the_structures_mesh": 0.0, "parting_Ni1–C13_Å": 2.56, "bonded": "Ni to 4 Al; N to 1 Al (×2); C to 1 Al"}, "after": {"eV_against_the_top_on_the_structures_mesh": 0.0, "parting_Ni1–C13_Å": 2.67, "bonded": "Ni to 4 Al; N to 1 Al (×2); C to 1 Al"}}, "at_the_top": {"bonds_to_the_slab_Å": {"Ni1–Al(s)": [2.31, 2.34, 2.37, 2.39], "N12–Al(s)": [1.86], "C13–Al(s)": [2.26], "N17–Al(s)": [1.99]}, "own_bonds_Å": {"C2–C6": 1.53, "C6–C8": 1.53, "C6–N12": 1.48, "N12–C13": 1.44, "C13–C15": 1.43, "C15–N17": 1.33, "N17–C18": 1.5, "C18–C20": 1.52, "C18–C24": 1.53}, "bader_charge_e": -3.39, "bader_charges_e": {"Ni1": -1.75, "C2": 0.02, "C6": 0.36, "C8": 0.02, "N12": -1.33, "C13": -0.03, "C15": 0.5, "N17": -1.34, "C18": 0.33, "C20": 0.02, "C24": -0.0}, "work_function_eV": {"clean": 3.88, "with_it": 3.49}, "largest_move_of_a_slab_atom_Å": 0.35, "wavenumbers_cm-1": "40 51 60 66 84 99 136 138 159 162 172 192 202 215 221 233 255 259 282 332 341 389 405 427 476 487 599 664 795 817 859 886 892 907 910 916 921 962 983 1093 1095 1105 1116 1142 1150 1185 1290 1310 1318 1323 1331 1334 1336 1354 1356 1370 1416 1418 1422 1431 1434 1438 1439 1445 1485 2723 2859 2894 2902 2906 2917 2919 2926 2971 2980 2983 2990 2996 2997 3007 3017", "structure_Å": "Ni1 0.00 0.00 1.39; C2 -3.03 3.41 4.20; H3 -4.05 3.26 3.81; H4 -3.07 4.15 5.02; H5 -2.67 2.46 4.62; C6 -2.10 3.91 3.08; H7 -2.49 4.89 2.74; C8 -0.68 4.14 3.60; H9 -0.67 4.85 4.44; H10 -0.04 4.55 2.80; H11 -0.21 3.21 3.95; N12 -2.15 3.04 1.88; C13 -1.80 1.67 2.12; H14 -0.84 1.57 2.70; C15 -2.72 0.69 2.60; H16 -2.32 0.04 3.40; N17 -3.97 0.43 2.21; C18 -4.73 -0.35 3.24; H19 -4.23 -0.13 4.20; C20 -6.16 0.17 3.38; H21 -6.77 -0.11 2.50; H22 -6.63 -0.28 4.26; H23 -6.18 1.26 3.47; C24 -4.67 -1.86 3.02; H25 -5.23 -2.14 2.12; H26 -3.63 -2.20 2.92; H27 -5.12 -2.39 3.87; Al(s) -1.03 -1.70 0.06; Al(s) 1.13 1.53 -0.02; Al(s) -1.54 0.98 -0.02; Al(s) 1.58 -1.14 0.10; Al(s) -2.29 3.76 0.17; Al(s) -4.45 0.54 0.28"}}, "notes": ["Whatever has over nine atoms other than H is in a wider cell than the rest. Each energy is taken against its own cell's clean slab.", "Another path has a saddle in rev-vdW-DF2, at +0.57 eV from this top."], "doubts": ["Some of these results are doubtful; see the notes after them."], "notes_on_the_results": {"doubts": ["iPr-dad* moves an atom of the slab by 0.76 Å, so it doesn't simply lie on the face as that was cut."]}, "run_times": ["a search for a fragment's poses with the learned potential PET-MAD (171 atoms): 1,779 s on 16 vCPUs (AMD EPYC).", "a search for a step's saddles with the learned potential PET-MAD, 2 runs (171 atoms): 3,908 to 5,102 s each on 16 vCPUs (AMD EPYC, Intel Xeon).", "rev-vdW-DF2 search for a saddle and its ends in our DFT code, with the learned potential PET-MAD choosing the steps, 3 runs (171 atoms): 1,636 to 10,546 s each on 16 vCPUs (AMD EPYC, Intel Xeon).", "rev-vdW-DF2 relaxation of a slab in our DFT code (144 atoms): 128 s on 16 vCPUs (Intel Xeon).", "rev-vdW-DF2 single point on a slab in our DFT code, with a search for lower electronic states, 2 runs (144 atoms): 99 to 707 s each on 16 vCPUs (AMD EPYC, Intel Xeon).", "r²SCAN+rVV10 single point on a slab in our DFT code, with a search for lower electronic states, 2 runs (144 to 171 atoms): 350 to 380 s each on 16 vCPUs (AMD EPYC, Intel Xeon).", "optB88-vdW single point on a slab in our DFT code, with a search for lower electronic states, 2 runs (144 to 171 atoms): 102 to 348 s each on 16 vCPUs (AMD EPYC, Intel Xeon).", "RPBE single point on a slab in our DFT code, with a search for lower electronic states, 2 runs (144 to 171 atoms): 70 to 76 s each on 16 vCPUs (AMD EPYC).", "searches for saddles and their ends with a learned potential, and not DFT (171 atoms): 37 s on one shared H100.", "a run of our DFT code that needed more memory (171 atoms): 436 s on 16 vCPUs (AMD EPYC).", "rev-vdW-DF2 single point on a slab in our DFT code, with a search for lower electronic states (171 atoms): 446 s on 32 vCPUs (AMD EPYC).", "rev-vdW-DF2 force constants of an adsorbate by finite differences in our DFT code, 5 runs (171 atoms): 997 to 4,771 s each on 16 vCPUs (AMD EPYC, Intel Xeon)."]}